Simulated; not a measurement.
{"formula": "NaCN", "space_group": "Pmmn", "property": "spin–orbit splittings at the band edges", "method": {"name": "r²SCAN with spin–orbit coupling", "program": "dft", "known_error": "In our tests on 11 semiconductors with no atom heavier than tellurium, r²SCAN's split-off energies were typically 5% under the measured ones (in Carrier and Wei, arXiv:cond-mat/0403409), while its gaps are usually too narrow, and its spin splittings have had only one test against measurement (Sakano et al., arXiv:1205.3005)."}, "notes": ["The bands, and so the gap, were made self-consistent with spin–orbit coupling, with no atom moved.", "The crystal has an inversion, which with time reversal keeps every level twofold, so no band's spins are split.", "Coordinates of k are in the reciprocal axes of the conventional cell.", "The remaining notes are on the crystal's structure and ground state.", "The gap in r²SCAN is typically 20 to 30% too narrow, by our tests."], "caution": "The crystal's structure or ground state is in some doubt; see the notes after the results.", "values": {"r²SCAN_gap_without_the_coupling_eV": 5.67, "r²SCAN_gap_with_the_coupling_eV": 5.67, "valence_top_at": "near k = (0.17, 0, 0.5)", "conduction_bottom_at": "near k = (0.5, 0.5, 0.33)", "valence_spin_splitting_meV": 0, "valence_spin_splitting_coefficient_α_eV_Å": 0, "conduction_spin_splitting_meV": 0, "conduction_spin_splitting_coefficient_α_eV_Å": 0}, "structure": {"origin_choice": 2, "cell": {"a": 3.604, "b": 5.392, "c": 4.853}, "sites": [["Na", "2a", 0.25, 0.25, 0.2147], ["C", "2b", 0.25, 0.75, 0.3768], ["N", "2b", 0.25, 0.75, 0.1361]], "relaxed_in": "r²SCAN", "starting_structure": "a calculated one from the Materials Project"}, "ground_state": {"method": "r²SCAN", "program": "dft", "energy_above_hull_meV_per_atom": 191, "magnetic_order": "none"}, "notes_on_the_results": {"notes": ["Without the coupling, neither edge is a threefold level that lies clear of the other bands, so no split-off energy is given.", "The remaining notes are on the crystal's structure and ground state.", "Learned potentials relaxed some other structures of this formula and put them higher, and DFT didn't calculate them, so one may still be lower."]}, "run_times": {"this_property": ["r²SCAN+SOC single point with band energies (6 atoms, 120 k-points, with a search for the band edges over many further k-points): 5 s on 16 vCPUs (AMD EPYC)."]}}